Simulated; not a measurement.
{"title": "On fluorinated β-Ga₂O₃(010), with 11.6 F per nm², CH₃OH hands one OCH₃ to one Ga atom, and leaves with one of the surface's halogen atoms", "sort": "barrier of a ligand exchange", "process": "A model of a step in thermal atomic layer etching. Materials and reagents are varied systematically, so this pair needn't be a known or workable etch.", "equation": "F* + CH₃OH → OCH₃* + HF", "notation": "A star marks what is bound to the surface. Each gas is the one written molecule, though some would condense or form dimers, as those of Al and Ga do strongly.", "surface": "fluorinated β-Ga₂O₃(010), with 11.6 F per nm². The reacting atom is one of the top Ga atoms, chosen for its bonds to F. It starts with 3 F and 2 O as neighbours, of which no F is terminal. Only paths that hand the ligand to that atom were searched.", "series": [{"series": "On fluorides and fluorinated surfaces, CH₃OH hands one OCH₃ to a metal atom, and leaves with one of the surface's halogen atoms", "what_changes": "the surface", "here": "fluorinated β-Ga₂O₃(010), with 11.6 F per nm²"}, {"series": "On fluorinated β-Ga₂O₃(010), with 11.6 F per nm², a reagent hands one OCH₃ to one Ga atom, and leaves with one of the surface's halogen atoms", "what_changes": "the reagent", "here": "CH₃OH"}, {"series": "On fluorinated β-Ga₂O₃(010), with 11.6 F per nm², HL hands one L to one Ga atom, and leaves with one of the surface's halogen atoms", "what_changes": "the ligand L", "here": "OCH₃"}], "method": {"slab": "The slab was cut from the bulk crystal, with 6 planes, of which the lowest 2 are held. Some of the top layer's O were each exchanged for two F, at places that were sought with the learned potential PET-MAD and ranked in r²SCAN+rVV10. Its back has the same ending, which is held too. For this record DFT relaxed all but the 48 held atoms of the slab's 136 (Ga₄₈O₅₆F₃₂), in a periodic cell of 11.59 by 12.21 Å at 104° (1.37 nm²) that is 25 Å high.", "dft": "Plane-wave PAW DFT, with a cutoff of 570 eV (around which the plane waves fade out), the Γ point alone, Gaussian smearing of 0.02 eV and a dipole correction. Each gas is one molecule in a box, at the same cutoff. Structures were converged on r²SCAN+rVV10's own forces, to 0.03 eV/Å unless a doubt says otherwise, by our optimiser, in which a learned potential only chooses the next point. Each energy is then a single point with a search for lower electronic states, magnetic ones included. The values in HSE06-D3(BJ), rev-vdW-DF2, RPBE and ωB97M-V are such single points on r²SCAN+rVV10's structures, and not those methods' own minima or saddles. RPBE has no dispersion term, so can put a state that dispersion binds, as it does a large adsorbed molecule, far too high.", "search": "Paths were searched with the potential PET-MAD (PET-MAD-S 1.6, learned from r²SCAN without spin), with D3(BJ) added. From 16 choices of reacting atoms it relaxed 288 poses with the bonds half made, tried to climb from 41 of them to saddles, and drove the bonds from 20 other starts, and found 23 paths, repeats included. The choices were of these sorts: H goes to a terminal F that isn't bonded to that Ga atom; H goes to a bridging F of the same Ga atom; H goes to a bridging F that isn't bonded to that Ga atom. 6 of the lowest paths were then tried in DFT. The record gives one that runs downhill from the gas if there is one, and otherwise the lowest, preferring those without side reactions. Each saddle has a negative curvature in DFT, and was followed down on both sides. A lower path, or another reaction altogether, may exist. Any barrier between the gas and the path's start wasn't searched for in DFT. Where a path's products lie above its saddle, it was ranked mostly by their energy in the potential. The potential also searched for deeper bound states, from about 30 starts in which the ligand had already passed. In r²SCAN+rVV10, none had a rise to the products over 0.1 eV above the path's largest.", "zero_point_terms": "They are harmonic, from the vibrations of 17 atoms at and around the reacting bonds, with all the others held.", "warnings": "The optimiser's points go through the program's interface for dynamics, which can warn of a trajectory's energy whenever the search jumps to an unrelated structure. A real change of electronic state at a given structure shows against its single point, and is then listed as a doubt."}, "known_errors": ["This sort missed our check against the temperatures at which chlorosilanes begin to exchange Cl for F on fluoride powders, which tests only an order. Over 14 cases, the path's highest point over the free reagent in r²SCAN+rVV10 put 16 of 22 like pairs (73%) in the measured order, where the mark was 75% and chance gives 50%. No other reagent or sort of surface was tested. Si(CH₃)₄, which doesn't react, lay above SiCl₄ on 5 of the 5 fluorides that have both values, where the mark was 5 of 6. No single step's measured barrier was found.", "A search with twice the effort and another seed led DFT to a highest saddle or a product over 0.1 eV lower in 8 of 28 repeated cases (by up to 1.19 eV), and to another sort of outcome in 3. On bare oxides alone, it found a lower one in 4 of 7. A finer k-mesh changed 14 cases' energies by 0.003 eV on average (0.4% of their mean size), and by at most 0.01.", "Molecules and crystals passed our check of the changes between like cases, against measured or tabulated enthalpies, which include the vibrations that these energies lack. r²SCAN+rVV10's mean errors, with their shares of the enthalpies' mean size, were 0.17 eV (5%) for 19 sublimations of halides, 0.10 eV (9%) for 13 gaseous dimers and adducts, 0.31 eV (33%) for 9 gas reactions that each exchange two to four F for Cl (half of it from InF₃ alone) and 0.33 eV (35%) for 4 reactions that form gaseous acetylacetonates. In the first two groups its values mostly lie above the enthalpies. On r²SCAN+rVV10's structures the four shares were 4, 8, 50 and 52% in HSE06-D3(BJ); 11, 10, 39 and 46% in rev-vdW-DF2; 43, 42, 41 and 53% in RPBE; 4, 5, 35 and 24% in ωB97M-V.", "Energies are electronic ones, extrapolated to no smearing, with no zero-point, thermal or entropy terms and no spin–orbit coupling. They hold for this slab and coverage, and the slab's size wasn't varied for this case."], "reacting_bonds": {"site_and_mechanism": "H goes to a bridging F of the same Ga atom", "bonds_to_form": ["O138–Ga125", "H137–F129"], "bonds_to_break": ["H137–O138"], "bonds_free_to_break_or_stay": ["F129–Ga125", "F129–Ga126"]}, "outcome": "One saddle was found on the path. The step's largest rise is from the adsorbed complex to the products apart.", "values": [{"quantity": "barrier", "definition": "The energy of the saddle less that of the adsorbed complex. The path itself starts 0.23 eV above the latter, and no barrier between those two was calculated.", "eV": {"r²SCAN+rVV10": 1.18, "HSE06-D3(BJ)": 1.18, "rev-vdW-DF2": 1.09, "RPBE": 1.11, "ωB97M-V": 1.16}, "agreement": "The slab's 4 methods with dispersion span 0.09 eV, or 8% of r²SCAN+rVV10's value.", "zero_point_term_to_add_eV": {"r²SCAN+rVV10": -0.07}}, {"quantity": "saddle's energy from the gas", "definition": "The energy of the saddle less that of the reactants apart. It's negative where the saddle lies below the gas's level.", "eV": {"r²SCAN+rVV10": -0.67, "HSE06-D3(BJ)": -0.52, "rev-vdW-DF2": -0.51, "RPBE": 0.18, "ωB97M-V": -0.61}, "agreement": "The slab's 4 methods with dispersion agree on the sign, and span 0.16 eV, or 24% of r²SCAN+rVV10's value. RPBE, without dispersion, has the opposite sign to r²SCAN+rVV10.", "zero_point_term_to_add_eV": {"r²SCAN+rVV10": 0.03}}, {"quantity": "reverse barrier", "definition": "The energy of the saddle less that of the path's end.", "eV": {"r²SCAN+rVV10": 0.79, "HSE06-D3(BJ)": 0.79, "rev-vdW-DF2": 0.76, "RPBE": 0.72, "ωB97M-V": 0.75}, "agreement": "The slab's 4 methods with dispersion span 0.04 eV, or 5% of r²SCAN+rVV10's value.", "zero_point_term_to_add_eV": {"r²SCAN+rVV10": 0.0}}, {"quantity": "largest rise", "definition": "Each method's own largest rise from one state to a later one, between the reactants and the products, among the states that it calculated. In r²SCAN+rVV10 it's from the adsorbed complex to the products apart.", "eV": {"r²SCAN+rVV10": 1.67, "HSE06-D3(BJ)": 1.48, "rev-vdW-DF2": 1.37, "RPBE": 1.11, "ωB97M-V": 1.55}, "agreement": "The slab's 4 methods with dispersion span 0.30 eV, or 18% of r²SCAN+rVV10's value.", "zero_point_term_to_add_eV": {"r²SCAN+rVV10": -0.15}}, {"quantity": "adsorption energy", "definition": "The energy of the adsorbed complex less that of the reactants apart. It's negative where the gas binds, before it reacts. Only places near the reacting sites were searched.", "eV": {"r²SCAN+rVV10": -1.84, "HSE06-D3(BJ)": -1.7, "rev-vdW-DF2": -1.6, "RPBE": -0.93, "ωB97M-V": -1.76}, "agreement": "The slab's 4 methods with dispersion agree on the sign, and span 0.24 eV, or 13% of r²SCAN+rVV10's value. RPBE, without dispersion, has the same sign as r²SCAN+rVV10.", "zero_point_term_to_add_eV": {"r²SCAN+rVV10": 0.1}}, {"quantity": "reaction energy", "definition": "The energy of the products apart less that of the reactants apart. It's negative where the step releases energy. The surface after was relaxed from this path's end, and may not be in its lowest form.", "eV": {"r²SCAN+rVV10": -0.18, "HSE06-D3(BJ)": -0.22, "rev-vdW-DF2": -0.23, "RPBE": 0.05, "ωB97M-V": -0.21}, "agreement": "The slab's 4 methods with dispersion agree on the sign, and span 0.05 eV, or 28% of r²SCAN+rVV10's value. RPBE, without dispersion, has the opposite sign to r²SCAN+rVV10.", "zero_point_term_to_add_eV": {"r²SCAN+rVV10": -0.05}}, {"quantity": "reaction energy before anything leaves", "definition": "The energy of the path's end less that of the reactants apart.", "eV": {"r²SCAN+rVV10": -1.46, "HSE06-D3(BJ)": -1.3, "rev-vdW-DF2": -1.27, "RPBE": -0.54, "ωB97M-V": -1.35}, "agreement": "The slab's 4 methods with dispersion agree on the sign, and span 0.19 eV, or 13% of r²SCAN+rVV10's value. RPBE, without dispersion, has the same sign as r²SCAN+rVV10.", "zero_point_term_to_add_eV": {"r²SCAN+rVV10": 0.03}}, {"quantity": "desorption energy of what leaves", "definition": "The energy of the products apart less that of the path's end. It includes the surface's relaxation afterwards, and no barrier to it was searched for.", "eV": {"r²SCAN+rVV10": 1.28, "HSE06-D3(BJ)": 1.09, "rev-vdW-DF2": 1.04, "RPBE": 0.59, "ωB97M-V": 1.14}, "agreement": "The slab's 4 methods with dispersion agree on the sign, and span 0.24 eV, or 19% of r²SCAN+rVV10's value. RPBE, without dispersion, has the same sign as r²SCAN+rVV10.", "zero_point_term_to_add_eV": {"r²SCAN+rVV10": -0.08}}], "rate_constants": {"about": "log₁₀ of rates in s⁻¹ over one saddle at one site, by harmonic transition-state theory. Each takes its method's energies, and r²SCAN+rVV10's quantum vibrations of the atoms that the zero-point terms cover, with those under 50 cm⁻¹ raised to that. The spread is that of the methods with dispersion. It isn't the whole error, since tunnelling, other paths, anharmonic motion and the other atoms' entropy are left out. None is given where a barrier is too low for the theory, or from a molecule that the method binds by under 3kT. They haven't been checked against measurements, and aren't rates of growth or etching.", "tables": [{"of": "From the adsorbed complex over the saddle. The molecule can desorb instead, so this doesn't rank gases by how readily they react. The products lie above this saddle, so the whole step can be far slower.", "rates": [{"celsius": 150, "log10_per_second": {"r²SCAN+rVV10": -0.2, "HSE06-D3(BJ)": -0.3, "rev-vdW-DF2": 0.8, "RPBE": 0.6, "ωB97M-V": 0.0}, "spread_in_decades": 1.1}, {"celsius": 250, "log10_per_second": {"r²SCAN+rVV10": 2.4, "HSE06-D3(BJ)": 2.3, "rev-vdW-DF2": 3.3, "RPBE": 3.1, "ωB97M-V": 2.6}, "spread_in_decades": 1.0}, {"celsius": 350, "log10_per_second": {"r²SCAN+rVV10": 4.2, "HSE06-D3(BJ)": 4.1, "rev-vdW-DF2": 4.9, "RPBE": 4.7, "ωB97M-V": 4.3}, "spread_in_decades": 0.8}]}, {"of": "Backwards from the path's end over the saddle. The molecule can desorb instead, so this doesn't rank gases by how readily they react.", "rates": [{"celsius": 150, "log10_per_second": {"r²SCAN+rVV10": 3.6, "HSE06-D3(BJ)": 3.7, "rev-vdW-DF2": 4.0, "RPBE": 4.5, "ωB97M-V": 4.1}, "spread_in_decades": 0.5}, {"celsius": 250, "log10_per_second": {"r²SCAN+rVV10": 5.5, "HSE06-D3(BJ)": 5.5, "rev-vdW-DF2": 5.8, "RPBE": 6.2, "ωB97M-V": 5.9}, "spread_in_decades": 0.4}, {"celsius": 350, "log10_per_second": {"r²SCAN+rVV10": 6.8, "HSE06-D3(BJ)": 6.8, "rev-vdW-DF2": 7.1, "RPBE": 7.4, "ωB97M-V": 7.2}, "spread_in_decades": 0.4}]}]}, "states": {"about": "All of these are r²SCAN+rVV10's, unless a key names another method. An atom's number is its place in the cell, and a bonded neighbour is any atom within about 1.3 times the sum of the covalent radii, which at a saddle can be a mere contact. Energies count from the surface before the step, with any arriving gas far away. An imaginary wavenumber is from DFT's curvature along a direction that the optimiser's model gave, so its size is a lower limit. Stiff vibrations are the harmonic ones above 1300 cm⁻¹, of the atoms around the reacting bonds alone. A slab's gap and edges are those of the whole thin slab at its k-points, surface states and underside included, so they aren't the material's own. Where a molecule has no bound empty level, its LUMO is a state of its box. The dipole is the whole cell's, and is positive where its positive end is on top.", "in_order": [{"state": "the surface before the step", "is": "a minimum", "lengths_Å": {"F129–Ga125": 1.98, "F129–Ga126": 1.97}, "bonded_neighbours_Å": {"Ga125": "O102 1.85, O116 1.87, F109 1.93, F131 1.94, F129 1.98", "Ga126": "O101 1.85, O115 1.87, F110 1.93, F132 1.94, F129 1.97", "F129": "Ga126 1.97, Ga125 1.98"}, "bader_charges_e": {"Ga125": 2.11, "Ga126": 2.11, "F129": -0.74}, "gap_eV": {"r²SCAN+rVV10": 3.34, "HSE06-D3(BJ)": 4.58}, "band_edges_from_the_vacuum_eV": {"r²SCAN+rVV10": {"highest_filled": -8.92, "lowest_empty": -5.59}, "HSE06-D3(BJ)": {"highest_filled": -9.83, "lowest_empty": -5.24}}, "dipole_e_Å": 0.0}, {"state": "the arriving gas", "is": "a molecule of CH₄O", "lengths_Å": {"H137–O138": 0.96}, "stiff_vibrations_per_cm": [1375, 1474, 1495, 1508, 2987, 3037, 3116, 3833], "bonded_neighbours_Å": {"H137": "O138 0.96", "O138": "H137 0.96, C139 1.42"}, "bader_charges_e": {"H137": 0.56, "O138": -1.11}, "homo_lumo_gap_eV": {"r²SCAN+rVV10": 6.43, "HSE06-D3(BJ)": 7.07}}, {"state": "the adsorbed complex", "is": "a minimum off the path, the lowest that was found with the gas whole, which may lie at another site", "energy_eV": -1.84, "lengths_Å": {"H137–O138": 1.0, "O138–Ga125": 1.95, "H137–F134": 1.54}, "stiff_vibrations_per_cm": [1469, 1480, 1497, 1523, 3054, 3127, 3145, 3180], "bonded_neighbours_Å": {"Ga125": "O102 1.91, O116 1.91, O138 1.95, F131 1.99, F109 1.99, F129 2.12", "F134": "Ga118 1.79", "H137": "O138 1.00", "O138": "H137 1.00, C139 1.45, Ga125 1.95"}, "bader_charges_e": {"Ga125": 2.11, "F134": -0.73, "H137": 0.67, "O138": -1.18, "sum over the atoms from the gas": 0.11}, "gap_eV": {"r²SCAN+rVV10": 3.37, "HSE06-D3(BJ)": 4.62}, "dipole_e_Å": 0.44}, {"state": "the path's start", "is": "a minimum", "energy_eV": -1.61, "lengths_Å": {"O138–Ga125": 1.91, "H137–F129": 1.48, "H137–O138": 1.0, "F129–Ga125": 3.52, "F129–Ga126": 1.79}}, {"state": "the saddle", "is": "a saddle", "energy_eV": -0.67, "lengths_Å": {"O138–Ga125": 1.93, "H137–F129": 0.94, "H137–O138": 2.0, "F129–Ga125": 4.3, "F129–Ga126": 2.11}, "angles_deg": {"H137–O138–Ga125": 136, "F129–Ga125–O138": 16, "O138–H137–F129": 112, "Ga125–F129–H137": 41, "Ga126–F129–H137": 95}, "imaginary_wavenumber_per_cm": 92, "stiff_vibrations_per_cm": [1474, 1491, 1501, 3029, 3116, 3134, 3720], "bonded_neighbours_Å": {"Ga125": "O102 1.85, O116 1.87, O138 1.93, F109 2.00, F131 2.00", "Ga126": "O101 1.88, O115 1.88, O138 2.14, F110 1.96, F132 1.97, F129 2.11", "F129": "H137 0.94, Ga126 2.11", "H137": "F129 0.94", "O138": "C139 1.46, Ga125 1.93, Ga126 2.14"}, "bader_charges_e": {"Ga125": 2.05, "Ga126": 2.09, "F129": -0.72, "H137": 0.75, "O138": -1.19}, "gap_eV": {"r²SCAN+rVV10": 3.37, "HSE06-D3(BJ)": 4.62}, "dipole_e_Å": 0.43}, {"state": "the path's end", "is": "a minimum", "energy_eV": -1.46, "lengths_Å": {"O138–Ga125": 1.92, "H137–F129": 1.04, "H137–O138": 3.57, "F129–Ga125": 4.47, "F129–Ga126": 2.0}, "stiff_vibrations_per_cm": [1476, 1491, 1500, 2152, 3021, 3099, 3139], "bonded_neighbours_Å": {"Ga125": "O102 1.85, O116 1.87, O138 1.92, F131 2.00, F109 2.00", "Ga126": "O101 1.91, O115 1.94, O138 2.03, F110 1.97, F132 1.99, F129 2.00", "F129": "H137 1.04, Ga126 2.00", "H137": "F129 1.04", "O138": "C139 1.45, Ga125 1.92, Ga126 2.03"}, "bader_charges_e": {"Ga125": 2.06, "Ga126": 2.11, "F129": -0.75, "H137": 0.75, "O138": -1.19}, "gap_eV": {"r²SCAN+rVV10": 3.26, "HSE06-D3(BJ)": 4.52}, "dipole_e_Å": 0.4, "other_bonds_since_the_reactants": "Ga126–O138 formed"}, {"state": "the surface after the step", "is": "a minimum", "lengths_Å": {"O138–Ga125": 1.98}, "stiff_vibrations_per_cm": [1475, 1493, 1494, 3028, 3110, 3131], "bonded_neighbours_Å": {"Ga125": "O102 1.85, O116 1.88, O138 1.98, F109 1.97, F131 1.98", "Ga126": "O101 1.86, O115 1.88, O138 1.97, F110 1.95, F132 1.99", "O138": "C139 1.45, Ga126 1.97, Ga125 1.98"}, "bader_charges_e": {"Ga125": 2.06, "Ga126": 2.06, "O138": -1.18}, "gap_eV": {"r²SCAN+rVV10": 3.34, "HSE06-D3(BJ)": 4.59}, "band_edges_from_the_vacuum_eV": {"r²SCAN+rVV10": {"highest_filled": -8.47, "lowest_empty": -5.13}, "HSE06-D3(BJ)": {"highest_filled": -9.37, "lowest_empty": -4.78}}, "dipole_e_Å": 0.34, "other_bonds_since_the_reactants": "Ga126–O138 formed"}, {"state": "the leaving gas", "is": "a molecule of HF", "lengths_Å": {"H137–F129": 0.92}, "stiff_vibrations_per_cm": [4093], "bonded_neighbours_Å": {"F129": "H137 0.92", "H137": "F129 0.92"}, "bader_charges_e": {"F129": -0.72, "H137": 0.72}, "homo_lumo_gap_eV": {"r²SCAN+rVV10": 9.74, "HSE06-D3(BJ)": 10.74}}]}, "structures": {"about": "Positions in Å of the reacting groups and the atoms that hold them, with the vacuum along +z. The minima and saddles are r²SCAN+rVV10's. The slab is periodic in its plane, so two bonded atoms may be printed a cell apart.", "the path's start": "O101 7.30 -0.05 13.74; O102 4.30 0.07 13.76; F109 5.71 2.08 14.80; F110 5.88 -2.09 14.78; O115 8.85 -2.19 14.87; O116 2.73 2.21 14.89; Ga125 4.06 1.07 15.33; Ga126 7.52 -1.05 15.33; F129 6.61 -0.82 16.85; F131 2.69 0.01 16.26; F132 8.95 -0.02 16.28; H137 5.49 0.12 17.05; O138 4.92 0.95 17.03; C139 5.75 2.01 17.62; H140 6.73 2.00 17.16; H141 5.24 2.95 17.44; H142 5.81 1.79 18.68", "the saddle": "O101 7.25 0.00 13.68; O102 4.31 0.00 13.62; F109 5.68 2.21 14.72; F110 5.83 -2.06 14.84; O115 8.70 -2.10 14.86; O116 2.88 2.11 14.85; Ga125 4.25 0.91 15.23; Ga126 7.33 -0.90 15.33; F129 6.95 -1.80 17.20; F131 2.82 0.00 16.28; F132 8.77 0.03 16.29; H137 6.05 -1.53 17.25; O138 5.72 0.16 16.25; C139 6.09 1.06 17.34; H140 6.58 1.96 16.95; H141 5.19 1.35 17.89; H142 6.78 0.55 18.00", "the path's end": "O101 7.25 -0.02 13.71; O102 4.31 0.00 13.62; F109 5.68 2.22 14.74; F110 5.84 -2.13 14.79; O115 8.71 -2.11 14.85; O116 2.89 2.11 14.85; Ga125 4.27 0.90 15.24; Ga126 7.27 -0.92 15.39; F129 7.17 -1.96 17.09; F131 2.82 0.01 16.28; F132 8.78 0.03 16.29; H137 7.43 -2.94 16.91; O138 5.73 0.12 16.19; C139 5.99 0.79 17.46; H140 6.48 1.74 17.28; H141 5.04 0.95 17.97; H142 6.62 0.15 18.07"}, "run_times": ["search for a molecule's low forms with the learned potential OrbMol-v2, 2 runs (2 to 6 atoms): 9 to 16 s each on 8 vCPUs (AMD EPYC, Intel Xeon).", "search for the step's paths with the learned potential PET-MAD and D3(BJ) (142 atoms): 5,700 s on 16 vCPUs (AMD EPYC).", "r²SCAN+rVV10 relaxation, with the learned potential PET-MAD choosing the steps, 11 runs (136 to 142 atoms): 42 to 290 s each on 16 vCPUs (AMD EPYC, Intel Xeon).", "r²SCAN+rVV10 single point, with a search for lower electronic states, 14 runs (136 to 142 atoms): 65 to 144 s each on 16 vCPUs (AMD EPYC, AMD EPYC 9755, Intel Xeon).", "r²SCAN+rVV10 relaxation of a molecule in the DFT code, with the learned potential PET-MAD choosing the steps, 3 runs (2 to 6 atoms): 15 to 22 s each on 8 vCPUs (AMD EPYC).", "r²SCAN+rVV10 single point of a molecule in the DFT code, with a search for lower electronic states, 5 runs (2 to 6 atoms): 14 to 41 s each on 8 vCPUs (AMD EPYC, AMD EPYC 9755).", "r²SCAN+rVV10 search for saddles and their ends in the DFT code, with the learned potential PET-MAD choosing the steps (142 atoms): 1,981 s on 16 vCPUs (Intel Xeon).", "rev-vdW-DF2 single point of a molecule in the DFT code, with a search for lower electronic states, 4 runs (2 to 6 atoms): 14 to 20 s each on 8 vCPUs (AMD EPYC, AMD EPYC 9755).", "RPBE single point of a molecule in the DFT code, with a search for lower electronic states, 4 runs (2 to 6 atoms): 8 to 15 s each on 8 vCPUs (AMD EPYC, AMD EPYC 9755).", "HSE06-D3(BJ) single point of a molecule in the DFT code, with a search for lower electronic states, 4 runs (2 to 6 atoms): 13 to 24 s each on 8 vCPUs (AMD EPYC, AMD EPYC 9755).", "ωB97M-V single point of a molecule in the DFT code, with a search for lower electronic states, 4 runs (2 to 6 atoms): 36 to 80 s each on 8 vCPUs (AMD EPYC, AMD EPYC 9755).", "rev-vdW-DF2 single point, with a search for lower electronic states, 3 runs (136 to 140 atoms): 44 to 114 s each on 16 vCPUs (AMD EPYC, Intel Xeon).", "RPBE single point, with a search for lower electronic states, 3 runs (136 to 140 atoms): 32 to 104 s each on 16 vCPUs (AMD EPYC, Intel Xeon).", "HSE06-D3(BJ) single point, with a search for lower electronic states (136 atoms): 15 s on one H100.", "ωB97M-V single point, with a search for lower electronic states (136 atoms): 33 s on one H100.", "rev-vdW-DF2 single points on 4 structures in the DFT code, with a search for lower electronic states (142 atoms): 799 s on 16 vCPUs (Intel Xeon).", "RPBE single points on 4 structures in the DFT code, with a search for lower electronic states (142 atoms): 613 s on 16 vCPUs (Intel Xeon).", "HSE06-D3(BJ) single points on 4 structures in the DFT code, with a search for lower electronic states (142 atoms): 71 s on one H100.", "ωB97M-V single points on 4 structures in the DFT code, with a search for lower electronic states (142 atoms): 151 s on one H100.", "r²SCAN+rVV10 force constants by finite differences in the DFT code, 5 runs (136 to 142 atoms): 776 to 3,697 s each on 16 vCPUs (AMD EPYC, Intel Xeon).", "r²SCAN+rVV10 force constants by finite differences in the DFT code, 2 runs (2 to 6 atoms): 41 to 125 s each on 8 vCPUs (AMD EPYC, AMD EPYC 9755).", "search for bound states with the learned potential PET-MAD and D3(BJ) (142 atoms): 358 s on 16 vCPUs (AMD EPYC).", "HSE06-D3(BJ) single point, with a search for lower electronic states (136 atoms): 14 s on one H200.", "ωB97M-V single point, with a search for lower electronic states (136 atoms): 46 s on one H200.", "search for low forms with the learned potential PET-MAD and D3(BJ) (140 atoms): 1,839 s on 16 vCPUs (AMD EPYC).", "HSE06-D3(BJ) single point, with a search for lower electronic states (140 atoms): 528 s on 16 vCPUs (AMD EPYC).", "ωB97M-V single point, with a search for lower electronic states (140 atoms): 1,644 s on 16 vCPUs (AMD EPYC).", "r²SCAN+rVV10 relaxation of a molecule in the DFT code, with the learned potential OrbMol-v2 choosing the steps, 2 runs (2 to 6 atoms): 12 to 14 s each on 16 vCPUs (AMD EPYC)."]}